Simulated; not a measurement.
{"formula": "Rb2NaGdF6", "space_group": "Fm-3m", "property": "relaxed structure and formation energy", "method": {"name": "r²SCAN", "program": "dft", "known_error": "On oxides and halides in our tests, it missed measured formation enthalpies by 0.07 eV per atom and volumes by 1% on average. Its competing phases and elements may have used any of our builds. Put on one zero, their energies agreed within 0.13 meV per atom in nine of ten, but about one magnetic run in fifty ended in another state."}, "notes": ["A learned potential took the relaxation's first steps, and DFT finished it. No distortion of lower symmetry was looked for, except any that an order of spins or orbitals brings, so the crystal may be unstable against one.", "The hull is built from a list of measured and predicted phases of these elements, in the same method. Most of those were relaxed by a learned potential and then loosely by DFT, which in a few left the potential's cell as it was.", "The formation energy is relative to bcc Rb, bcc Na, ferromagnetic hcp Gd and F₂ molecules.", "The gap of a halide in r²SCAN is typically 25 to 35% too narrow, by our tests.", "r²SCAN can choose the wrong magnetic order, or give one to a crystal that really has none."], "caution": "Some of these results are doubtful; see the notes after them.", "structure": {"cell": {"a": 8.906}, "sites": [["Rb", "8c", 0.25, 0.25, 0.25], ["Na", "4a", 0, 0, 0], ["Gd", "4b", 0.5, 0.5, 0.5], ["F", "24e", 0.2527, 0, 0]], "relaxed_in": "r²SCAN", "before_relaxation": {"source": "a calculated one from the Open Quantum Materials Database", "space_group": "Fm-3m", "cell": {"a": 8.717}, "sites": [["Rb", "8c", 0.25, 0.25, 0.25], ["Na", "4a", 0, 0, 0], ["Gd", "4b", 0.5, 0.5, 0.5], ["F", "24e", 0.2505, 0, 0]]}}, "values": {"formation_energy_eV_per_atom": -3.526, "energy_above_hull_meV_per_atom": 23, "cohesive_energy_eV_per_atom": 4.71, "band_gap_eV": 6.29, "gap_is_direct": false, "least_direct_gap_eV": 6.51, "density_g_per_cm3": 4.37, "volume_Å3_per_atom": 17.66, "magnetic_order": "ferromagnetic", "kind_of_order_is_decided_in_this_method": false, "net_moment_μB_per_formula_unit": 7.0, "dimensions_of_bonding": 3, "is_polar": false, "nearest_neighbours_Å": {"Gd–F": 2.2, "Na–F": 2.25, "Rb–F": 3.15}, "neighbours": {"Rb": "12 F at 3.15 Å [RbF₁₂ cuboctahedron]", "Na": "6 F at 2.25 Å [NaF₆ octahedron]", "Gd": "6 F at 2.20 Å [GdF₆ octahedron]", "F": "1 Gd at 2.20 Å, 1 Na at 2.25 Å and 4 Rb at 3.15 Å"}, "shortest_distances_of_other_pairs_Å": {"Rb–Na": 3.86, "Rb–Gd": 3.86}, "lowest_mixture_of_other_formulas": [{"formula": "Rb2GdF5", "space_group": "Pnma", "share_of_atoms": 0.8, "formation_energy_eV_per_atom": -3.698, "structure_is_by_analogy": true}, {"formula": "NaF", "space_group": "Fm-3m", "share_of_atoms": 0.2, "formation_energy_eV_per_atom": -2.951, "structure_is_from": "the Materials Project"}], "energy_above_that_mixture_meV_per_atom": 23}, "notes_on_the_results": {"notes": ["The lowest orders that were compared lie within 1 meV per magnetic atom of each other, so in this method the crystal would order only below about 10 K, if at all, unless other pairs of spins couple more strongly.", "Through its 6 F, Na shares corners with 6 Gd. Through its 6 F, Gd shares corners with 6 Na. That count leaves out Rb.", "Another structure of this formula, one built by analogy with a form of Rb₂NaHoF₆, in space group I4/m, lies 3 meV per atom below the crystal, which counts as a tie, and has nearly the same volume.", "The relaxed crystal is itself among the listed phases, one built by analogy with a form of Rb₂NaSmF₆.", "The magnetic order is undecided, since the lowest states are too close to rank with confidence.", "The band gap runs from the top of the valence bands at Γ in the majority spin to the bottom of the conduction bands at Γ in the other. The least direct gap within one spin lies at Γ."]}, "run_times": {"relaxation_and_ground_state": ["The learned potential PET-OMat, first guess at the structure, which DFT may not use (10 atoms): 11 s on 4 vCPUs (AMD EPYC).", "r²SCAN single point, 7 runs (spin-polarised): from 8 s (10 atoms, 4×4×4 k-mesh, light settings) to 60 s (40 atoms, 16 k-points, light settings) on 4 vCPUs (Intel Xeon), summing to 2.6 min.", "r²SCAN single point, 3 runs (40 atoms, spin-polarised): from 7 s (16 k-points, light settings) to 20 s (128 k-points) on 16 vCPUs, summing to 37 s.", "r²SCAN relaxation (10 atoms, 4×4×4 k-mesh, spin-polarised, 5 steps): 19 s on 4 vCPUs (Intel Xeon).", "r²SCAN single point with band energies (10 atoms, 8×8×8 k-mesh, bands at 32 k-points, spin-polarised): 5 s on 16 vCPUs (AMD EPYC).", "r²SCAN single point with band energies (10 atoms, 8×8×8 k-mesh, bands at 2 k-points, spin-polarised): 19 s on 4 vCPUs (Intel Xeon).", "Together these used 25 vCPU-minutes."]}}